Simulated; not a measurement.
{"material": "P-62m TaN(10-10) on P4₂/mnm TaO₂(100)", "family": "joints between two conductors", "design": {"substrate": "TaO2", "film": "TaN", "fit": 1}, "method": "One abrupt interface between two stoichiometric slabs in vacuum, at 0 K, with the film strained to the substrate. Indices are on the axes of each space group's standard setting. Each crystal was relaxed beforehand in r²SCAN+rVV10 in VASP. The learned potential PET-MAD ranked its faces and endings, and with D3 chose the arrangement, and but for magnetic metals and some other magnets set the film's thinning and inner displacements and each slab's far face, which DFT holds as they are. r²SCAN+rVV10 in our DFT code (PAW, 480 eV, dipole correction) relaxed up to 6 Å on each side of the interface, and the same atoms of each slab alone, for up to three pairs of endings. The values are those of the pair with the highest work of separation less the cost of its two cuts, which is the potential's less what the bare slabs gain in DFT.", "check_against_measurements": {"summary": "The works were compared with published values for 30 pairs. The 6 pairs of solid elements, whose values rest on estimated surface energies, were 0.27 J/m² off (root mean square), but the 24 of a metal on a carbide, nitride or boride, mostly measured as liquid drops and then raised by 28% (the median by which the solid metals' calculated surface energies exceed their liquids' measured surface tensions), were 1.3 J/m² too high on average, and their differences hardly beat predicting none (1.15 against 1.26 J/m²). The work functions of 41 faces, nearly all of elements, were 0.31 eV off, and 0.11 eV too low on average. Works between other compounds, and the distance, are unchecked. About a fifth of the library was added after this comparison: most of its magnets, ordered alloys and semimetals, every crystal of over 24 atoms, and those with Pr, Nd or a noble gas.", "properties": {"work of separation": {"bar": "missed, with an error in a change of 1.18 J/m², against a bar of 0.45 and 1.44 for predicting no change", "least_change_taken_as_resolved": "1.45 J/m²"}, "contact potential": {"bar": "missed, with an error in a change of 0.41 eV, against a bar of 0.30 and 0.82 for predicting no change", "least_change_taken_as_resolved": "0.45 eV"}}}, "warnings": ["Nothing tests how far the two crystals would react in time, or whether this interface could be grown. Other faces, endings or oxygen contents can give very different values."], "substrate": {"formula": "TaO2", "space_group": "P4_2/mnm", "lattice_lengths_A": [4.948, 4.948, 2.853], "face": "(100)", "cells_in_the_ending": 1, "outer_planes_before_relaxing": "O, Ta at 1.1 Å, O at 2.1 Å, O at 2.5 Å", "on_the_relaxed_bare_face": "each element's outermost atom lies at a depth of 0.0 Å for O and 1.2 Å for Ta", "bare_work_function_eV": 4.33}, "film": {"formula": "TaN", "space_group": "P-62m", "lattice_lengths_A": [5.193, 5.193, 2.905], "face": "(10-10)", "cells_in_the_ending": 1, "outer_planes_before_relaxing": "TaN, TaN at 1.8 Å", "on_the_relaxed_bare_face": "each element's outermost atom lies at a depth of 0.0 Å for N and 0.6 Å for Ta", "note": "The lattice lengths are the unstrained crystal's, and the bare levels the strained film's.", "bare_work_function_eV": 4.76}, "fit": "1 cell of TaN(10-10) on 1 of TaO₂(100), with [0001] along [001], in 14.1 Å² and 33 atoms; the film is strained by −1.8% and −4.7% in the plane and +2.9% along its normal", "values": {"work_of_separation_J_per_m2": 5.21, "shortest_distance_across_A": 2.12, "contact_potential_eV": 0.43}, "standard_errors": {"work_of_separation_J_per_m2": 0.39, "contact_potential_eV": 0.03}, "definitions": {"work_of_separation_J_per_m2": "The energy to part the interface into two relaxed slabs, with the film still strained.", "shortest_distance_across_A": "The shortest distance between an atom of the substrate and one of the film.", "contact_potential_eV": "The film's work function less the substrate's, on the bare faces that join.", "standard_errors": "Rough allowances for tied endings, a field in a slab, charge in r²SCAN's bands or a semimetal's gap on the k-mesh. They aren't statistical, and leave out the method's own error."}, "search": ["the learned potential PET-MAD, with D3's dispersion, relaxed 48 placings of 3 pairs of endings, and has a work of separation of 4.59 J/m² for this one", "TaO₂ ends, before relaxing and in one cell of its face, in O, Ta at 1.1 Å, O at 2.1 Å, O at 2.5 Å", "TaN ends, before relaxing and in one cell of its face, in TaN, TaN at 1.8 Å"], "other_endings": ["in the same DFT with TaN ending in TaN, TaN at 1.6 Å, TaN at 2.9 Å, which ranks 0.34 J/m² behind: contact potential −0.49 eV and work of separation 4.73 J/m², with a bare work function of 3.84 eV for TaN and Ta–O nearest across (its joined cell's furthest atom, of O, moved 1.10 Å)", "in the same DFT with TaN ending in TaN, TaN at 1.4 Å, TaN at 3.0 Å, which ranks 0.56 J/m² behind: contact potential +0.38 eV and work of separation 4.43 J/m², with a bare work function of 4.71 eV for TaN and Ta–O nearest across (its joined cell's furthest atom, of O, moved 0.90 Å)", "another pair of endings ties with the first, in this ranking or in the potential's alone, so its values could have come first"], "bonding": "shortest distance across 2.12 Å (Ta–O, the film's atom first); contacts within 1.17 times their covalent radii and 0.7 Å of both atoms' shortest: Ta–O 14.2 per nm² at 2.12 Å, N–Ta 14.2 per nm² at 2.15 Å", "structure": {"cell_A": [[2.853, 0.0, 0.0], [0.0, 4.948, 0.0], [0.0, 0.0, 38.4]], "symbols": "O Ta O O Ta O O Ta O O Ta O O Ta O N Ta Ta N Ta N N Ta Ta N Ta N N Ta Ta N Ta N", "substrate_atoms": 15, "positions_from_the_learned_potential_A": [[1.43, 0.39, 6.54], [0.0, 4.9, 7.78], [1.43, 3.62, 8.47], [2.85, 1.28, 9.13], [1.43, 2.45, 10.15], [2.85, 3.62, 11.12], [1.42, 1.1, 11.57], [0.0, 0.0, 12.62], [1.43, 3.82, 13.58], [2.85, 1.44, 14.0], [1.43, 2.47, 15.1], [2.85, 3.64, 15.94], [1.42, 0.97, 16.42], [2.85, 0.03, 17.64], [1.42, 3.41, 18.0], [1.42, 1.1, 31.86], [2.85, 2.4, 31.44], [1.42, 0.11, 30.12], [1.42, 3.06, 30.0], [2.85, 2.53, 28.49], [1.42, 0.98, 28.26], [1.42, 3.47, 27.22], [2.85, 0.06, 26.95], [1.42, 2.56, 25.41], [1.42, 0.57, 25.41], [2.85, 0.05, 23.88], [1.42, 3.47, 23.59], [1.42, 0.99, 22.6], [2.85, 2.52, 22.32], [1.42, 0.08, 20.79], [1.42, 3.03, 20.78], [2.85, 2.49, 19.29], [1.42, 0.94, 18.94]], "relaxed_positions_A": [[1.43, 0.39, 6.54], [0.0, 4.9, 7.78], [1.43, 3.62, 8.47], [2.85, 1.28, 9.13], [1.43, 2.45, 10.15], [2.85, 3.62, 11.12], [1.42, 1.1, 11.57], [0.0, 0.0, 12.62], [1.43, 3.86, 13.6], [2.85, 1.44, 14.01], [1.42, 2.46, 15.11], [2.85, 3.61, 15.97], [1.42, 0.98, 16.43], [2.85, 0.0, 17.65], [1.42, 3.4, 18.08], [1.42, 1.06, 31.86], [2.85, 2.35, 31.44], [1.42, 0.06, 30.12], [1.42, 3.01, 30.0], [2.85, 2.48, 28.49], [1.42, 0.93, 28.25], [1.42, 3.42, 27.22], [2.85, 0.01, 26.95], [1.42, 2.51, 25.41], [1.42, 0.52, 25.41], [2.85, 0.03, 23.89], [1.42, 3.45, 23.6], [1.42, 0.97, 22.61], [2.85, 2.5, 22.34], [1.42, 0.04, 20.79], [1.42, 2.99, 20.82], [2.85, 2.46, 19.34], [1.42, 0.94, 18.96]], "largest_force_eV_per_A": 0.015}, "run_times": ["structure search with the learned potential PET-MAD and D3 (33 atoms): 115 s on 16 vCPUs (AMD EPYC).", "r²SCAN+rVV10 relaxation of a slab in our DFT code, 7 runs (15 to 33 atoms): 18 to 103 s each on 16 vCPUs (AMD EPYC, Intel Xeon).", "r²SCAN+rVV10 single point of a slab in our DFT code, 7 runs (15 to 33 atoms): 11 to 64 s each on 16 vCPUs (AMD EPYC)."]}